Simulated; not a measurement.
{"material": "Al₀.₅Ga₀.₅As/Ge on Ge(110)", "family": "junctions between semiconductors of different families", "design": {"substrate": "Ge", "face": "110", "first": "Al0.5Ga0.5As", "second": "Ge"}, "junction": "Al₀.₅Ga₀.₅As/Ge on Ge(110)", "substrate": "Ge", "face": "110", "method": "VASP. Each layer is strained to the substrate's lattice and relaxed in r²SCAN+rVV10. Its band edges are HSE06's, plus the shift that spin–orbit coupling gives the valence edge in r²SCAN. A superlattice of the two, relaxed in r²SCAN, lines them up. An alloy's conduction edge is the centre of its lowest unfolded valley. Its valence edge comes from the centre of its cell's three top levels, split again by the standard three-band formula, with its parents' calculated splitting under this strain and the cell's own strength of spin–orbit coupling.", "check_against_measurements": {"summary": "Against 14 measured junctions between families, the barrier for holes missed by 0.38 eV on average and by up to 0.75. Ten have germanium or its tin alloy as one side, six of them from one laboratory, and all ten steps came out too large in size. Only two join a III–V to a II–VI, and both came out about 0.2 eV too small. The other two, with silicon and copper chloride, came out 0.6 eV too small, and silicon-rich layers were left out of these rules after that was seen. Ten were measured on (001), where the offset depends on the interface's make-up, and all were calculated on (110). Barriers for electrons missed by 0.34 on average, their changes were no better than predicting none, and the gaps weren't scored.", "properties": {"barrier for holes": {"bar": "missed, with values 0.38 eV off on average against a bar of 0.34, though its error in a change is 0.17 where predicting no change has 0.49", "least_change_taken_as_resolved": "0.65 eV"}}, "failed": {"barrier for electrons": "an error in a change of 0.34 eV, against a bar of 0.17 and 0.33 for predicting no change"}}, "limits": "The atoms are at rest and the interfaces abrupt. Each layer is taken as coherent and uniform, whether or not it could be grown so. This method's gaps are mostly too small, by up to about 0.3 eV in cubic III–V compounds, 0.5 in cubic II–VI ones and 0.9 in ZnO, so it can close a narrow gap that is really open. Real interfaces between families mix and dope each other, which is left out. Against the centre of the top levels in cells of 256 atoms, in r²SCAN without spin–orbit coupling, an alloy's valence edge was mostly within 0.04 eV, but up to 0.12 too low in alloys of very unlike anions, whose highest, partly localised level lay up to 0.18 above it. The small cell also mixes the valleys, so the conduction edge can lie 0.3 eV above the cell's lowest level, and is then uncertain by about 0.1.", "definition": "A barrier is the step in energy that a carrier meets in passing from the first layer into the second, as the mean of the superlattice's two interfaces. For electrons it is the second layer's conduction edge less the first's, and for holes the first layer's valence edge less the second's.", "barriers_eV": {"HSE06": {"electrons": -0.311, "holes": -0.918}, "HSE06 with spin–orbit coupling": {"electrons": -0.311, "holes": -0.913}}, "alignment_as_calculated": "of type I, with both carriers in the second layer, though its smaller barrier is near enough to zero for the method's error to change the type", "first_layer": {"material": "Al0.5Ga0.5As", "cell": "one special quasirandom structure of 32 atoms", "unstrained_a_by_Vegards_law_A": 5.658, "mean_strain_in_plane_percent": -0.14, "strain_along_growth_axis_percent": 0.09, "mean_tensile_stress_in_plane_GPa": -0.3, "mean_bond_lengths_A": {"Al–As": 2.448, "Ga–As": 2.449}, "band_gap_eV": {"HSE06": 2.041, "HSE06 with spin–orbit coupling": 1.941}, "HSE06_valleys_above_conduction_edge_eV": {"X": [0.02, 0.02, 0.0], "Δ": [0.09, 0.09, 0.07], "Γ": [0.08], "L": [0.23, 0.23, 0.21, 0.21]}, "splitting_of_top_two_valence_bands_from_its_parents_under_this_strain_eV": 0.012, "small_cells_own_highest_level_above_the_valence_edge_eV": -0.002, "structure_before_relaxing": {"cell_A": [[7.99, 0.0, 0.0], [0.0, 11.3, 0.0], [0.0, 0.0, 8.008]], "symbols": ["Al", "As", "Al", "As", "Ga", "As", "Al", "As", "Al", "As", "Al", "As", "Al", "As", "Ga", "As", "Ga", "As", "Al", "As", "Ga", "As", "Ga", "As", "Al", "As", "Ga", "As", "Ga", "As", "Ga", "As"], "positions_A": [[0.0, 0.0, 1.001], [0.0, 1.412, 3.003], [1.998, 2.825, 3.003], [1.998, 4.238, 1.001], [0.0, 0.0, 5.005], [0.0, 1.412, 7.007], [1.998, 2.825, 7.007], [1.998, 4.238, 5.005], [0.0, 5.65, 1.001], [0.0, 7.062, 3.003], [1.998, 8.475, 3.003], [1.998, 9.888, 1.001], [0.0, 5.65, 5.005], [0.0, 7.062, 7.007], [1.998, 8.475, 7.007], [1.998, 9.888, 5.005], [3.995, 0.0, 1.001], [3.995, 1.412, 3.003], [5.993, 2.825, 3.003], [5.993, 4.238, 1.001], [3.995, 0.0, 5.005], [3.995, 1.412, 7.007], [5.993, 2.825, 7.007], [5.993, 4.238, 5.005], [3.995, 5.65, 1.001], [3.995, 7.062, 3.003], [5.993, 8.475, 3.003], [5.993, 9.888, 1.001], [3.995, 5.65, 5.005], [3.995, 7.062, 7.007], [5.993, 8.475, 7.007], [5.993, 9.888, 5.005]]}, "structure_after_relaxing": {"cell_A": [[7.99, 0.0, 0.0], [0.0, 11.3, 0.0], [0.0, 0.0, 8.009]], "symbols": ["Al", "As", "Al", "As", "Ga", "As", "Al", "As", "Al", "As", "Al", "As", "Al", "As", "Ga", "As", "Ga", "As", "Al", "As", "Ga", "As", "Ga", "As", "Al", "As", "Ga", "As", "Ga", "As", "Ga", "As"], "positions_A": [[-0.0, -0.0, 1.0], [0.0, 1.411, 3.003], [1.998, 2.824, 3.005], [1.997, 4.237, 1.002], [-0.001, -0.0, 5.007], [0.001, 1.412, 7.008], [1.998, 2.828, 7.007], [1.997, 4.238, 5.005], [-0.001, 5.653, 1.0], [0.001, 7.063, 3.003], [1.998, 8.477, 3.004], [1.997, 9.887, 1.001], [-0.001, 5.656, 5.007], [-0.0, 7.063, 7.008], [1.999, 8.479, 7.006], [1.998, 9.888, 5.005], [3.997, -0.003, 1.0], [3.995, 1.41, 3.003], [5.992, 2.821, 3.004], [5.993, 4.236, 1.002], [3.996, -0.001, 5.007], [3.994, 1.411, 7.008], [5.991, 2.823, 7.006], [5.994, 4.237, 5.004], [3.996, 5.649, 1.001], [3.994, 7.061, 3.003], [5.991, 8.476, 3.004], [5.994, 9.886, 1.001], [3.997, 5.653, 5.007], [3.995, 7.062, 7.009], [5.991, 8.478, 7.007], [5.992, 9.887, 5.006]]}}, "second_layer": {"material": "Ge", "cell": "four atoms", "unstrained_a_by_Vegards_law_A": 5.65, "mean_strain_in_plane_percent": 0.0, "strain_along_growth_axis_percent": -0.0, "mean_tensile_stress_in_plane_GPa": -0.1, "mean_bond_lengths_A": {"Ge–Ge": 2.447}, "band_gap_eV": {"HSE06": 0.812, "HSE06 with spin–orbit coupling": 0.716}, "HSE06_valleys_above_conduction_edge_eV": {"L": [-0.0, -0.0, 0.0, 0.0], "Γ": [0.09], "Δ": [0.24, 0.24, 0.24], "X": [0.44, 0.44, 0.44]}, "r2SCAN_splitting_of_top_two_valence_bands_eV": 0.0, "structure_before_relaxing": {"cell_A": [[3.995, 0.0, 0.0], [0.0, 5.65, 0.0], [0.0, 0.0, 3.995]], "symbols": ["Ge", "Ge", "Ge", "Ge"], "positions_A": [[0.0, 0.0, 0.999], [0.0, 1.412, 2.996], [1.998, 2.825, 2.996], [1.998, 4.238, 0.999]]}, "structure_after_relaxing": {"cell_A": [[3.995, 0.0, 0.0], [0.0, 5.65, 0.0], [0.0, 0.0, 3.995]], "symbols": ["Ge", "Ge", "Ge", "Ge"], "positions_A": [[0.0, 0.0, 0.999], [0.0, 1.412, 2.996], [1.998, 2.825, 2.996], [1.998, 4.238, 0.999]]}}, "superlattice_before_relaxing": {"cell_A": [[7.99, 0.0, 0.0], [0.0, 11.3, 0.0], [0.0, 0.0, 31.999]], "symbols": ["Al", "As", "Al", "As", "Ga", "As", "Al", "As", "Al", "As", "Al", "As", "Al", "As", "Ga", "As", "Ga", "As", "Al", "As", "Ga", "As", "Ga", "As", "Al", "As", "Ga", "As", "Ga", "As", "Ga", "As", "Al", "As", "Al", "As", "Ga", "As", "Al", "As", "Al", "As", "Al", "As", "Al", "As", "Ga", "As", "Ga", "As", "Al", "As", "Ga", "As", "Ga", "As", "Al", "As", "Ga", "As", "Ga", "As", "Ga", "As", "Ge", "Ge", "Ge", "Ge", "Ge", "Ge", "Ge", "Ge", "Ge", "Ge", "Ge", "Ge", "Ge", "Ge", "Ge", "Ge", "Ge", "Ge", "Ge", "Ge", "Ge", "Ge", "Ge", "Ge", "Ge", "Ge", "Ge", "Ge", "Ge", "Ge", "Ge", "Ge", "Ge", "Ge", "Ge", "Ge", "Ge", "Ge", "Ge", "Ge", "Ge", "Ge", "Ge", "Ge", "Ge", "Ge", "Ge", "Ge", "Ge", "Ge", "Ge", "Ge", "Ge", "Ge", "Ge", "Ge", "Ge", "Ge", "Ge", "Ge", "Ge", "Ge", "Ge", "Ge"], "positions_A": [[7.99, 11.3, 1.0], [0.0, 1.411, 3.003], [1.998, 2.824, 3.005], [1.997, 4.237, 1.002], [7.989, 11.3, 5.007], [0.001, 1.412, 7.008], [1.998, 2.828, 7.007], [1.997, 4.238, 5.005], [7.989, 5.653, 1.0], [0.001, 7.063, 3.003], [1.998, 8.477, 3.004], [1.997, 9.887, 1.001], [7.99, 5.656, 5.007], [7.99, 7.063, 7.008], [1.999, 8.479, 7.006], [1.998, 9.888, 5.005], [3.997, 11.297, 1.0], [3.995, 1.41, 3.003], [5.992, 2.821, 3.004], [5.993, 4.236, 1.002], [3.996, 11.299, 5.007], [3.994, 1.411, 7.008], [5.991, 2.823, 7.006], [5.994, 4.237, 5.004], [3.996, 5.649, 1.001], [3.994, 7.061, 3.003], [5.991, 8.476, 3.004], [5.994, 9.886, 1.001], [3.997, 5.653, 5.007], [3.995, 7.062, 7.009], [5.991, 8.478, 7.007], [5.992, 9.887, 5.006], [7.99, 11.3, 9.009], [0.0, 1.411, 11.012], [1.998, 2.824, 11.014], [1.997, 4.237, 9.011], [7.989, 11.3, 13.016], [0.001, 1.412, 15.017], [1.998, 2.828, 15.016], [1.997, 4.238, 13.014], [7.989, 5.653, 9.009], [0.001, 7.063, 11.012], [1.998, 8.477, 11.013], [1.997, 9.887, 9.01], [7.99, 5.656, 13.016], [7.99, 7.063, 15.017], [1.999, 8.479, 15.015], [1.998, 9.888, 13.014], [3.997, 11.297, 9.009], [3.995, 1.41, 11.012], [5.992, 2.821, 11.013], [5.993, 4.236, 9.011], [3.996, 11.299, 13.016], [3.994, 1.411, 15.017], [5.991, 2.823, 15.015], [5.994, 4.237, 13.013], [3.996, 5.649, 9.01], [3.994, 7.061, 11.012], [5.991, 8.476, 11.013], [5.994, 9.886, 9.01], [3.997, 5.653, 13.016], [3.995, 7.062, 15.018], [5.991, 8.478, 15.016], [5.992, 9.887, 13.015], [7.99, 0.0, 17.017], [7.99, 1.412, 19.014], [1.998, 2.825, 19.014], [1.998, 4.238, 17.017], [7.99, 0.0, 21.012], [7.99, 1.412, 23.009], [1.998, 2.825, 23.009], [1.998, 4.238, 21.012], [7.99, 0.0, 25.007], [7.99, 1.412, 27.005], [1.998, 2.825, 27.005], [1.998, 4.238, 25.007], [7.99, 0.0, 29.002], [7.99, 1.412, 31.0], [1.998, 2.825, 31.0], [1.998, 4.238, 29.002], [7.99, 5.65, 17.017], [7.99, 7.062, 19.014], [1.998, 8.475, 19.014], [1.998, 9.888, 17.017], [7.99, 5.65, 21.012], [7.99, 7.062, 23.009], [1.998, 8.475, 23.009], [1.998, 9.888, 21.012], [7.99, 5.65, 25.007], [7.99, 7.062, 27.005], [1.998, 8.475, 27.005], [1.998, 9.888, 25.007], [7.99, 5.65, 29.002], [7.99, 7.062, 31.0], [1.998, 8.475, 31.0], [1.998, 9.888, 29.002], [3.995, 0.0, 17.017], [3.995, 1.412, 19.014], [5.993, 2.825, 19.014], [5.993, 4.238, 17.017], [3.995, 0.0, 21.012], [3.995, 1.412, 23.009], [5.993, 2.825, 23.009], [5.993, 4.238, 21.012], [3.995, 0.0, 25.007], [3.995, 1.412, 27.005], [5.993, 2.825, 27.005], [5.993, 4.238, 25.007], [3.995, 0.0, 29.002], [3.995, 1.412, 31.0], [5.993, 2.825, 31.0], [5.993, 4.238, 29.002], [3.995, 5.65, 17.017], [3.995, 7.062, 19.014], [5.993, 8.475, 19.014], [5.993, 9.888, 17.017], [3.995, 5.65, 21.012], [3.995, 7.062, 23.009], [5.993, 8.475, 23.009], [5.993, 9.888, 21.012], [3.995, 5.65, 25.007], [3.995, 7.062, 27.005], [5.993, 8.475, 27.005], [5.993, 9.888, 25.007], [3.995, 5.65, 29.002], [3.995, 7.062, 31.0], [5.993, 8.475, 31.0], [5.993, 9.888, 29.002]]}, "superlattice_after_relaxing": {"cell_A": [[7.99, 0.0, 0.0], [0.0, 11.3, 0.0], [0.0, 0.0, 31.999]], "symbols": ["Al", "As", "Al", "As", "Ga", "As", "Al", "As", "Al", "As", "Al", "As", "Al", "As", "Ga", "As", "Ga", "As", "Al", "As", "Ga", "As", "Ga", "As", "Al", "As", "Ga", "As", "Ga", "As", "Ga", "As", "Al", "As", "Al", "As", "Ga", "As", "Al", "As", "Al", "As", "Al", "As", "Al", "As", "Ga", "As", "Ga", "As", "Al", "As", "Ga", "As", "Ga", "As", "Al", "As", "Ga", "As", "Ga", "As", "Ga", "As", "Ge", "Ge", "Ge", "Ge", "Ge", "Ge", "Ge", "Ge", "Ge", "Ge", "Ge", "Ge", "Ge", "Ge", "Ge", "Ge", "Ge", "Ge", "Ge", "Ge", "Ge", "Ge", "Ge", "Ge", "Ge", "Ge", "Ge", "Ge", "Ge", "Ge", "Ge", "Ge", "Ge", "Ge", "Ge", "Ge", "Ge", "Ge", "Ge", "Ge", "Ge", "Ge", "Ge", "Ge", "Ge", "Ge", "Ge", "Ge", "Ge", "Ge", "Ge", "Ge", "Ge", "Ge", "Ge", "Ge", "Ge", "Ge", "Ge", "Ge", "Ge", "Ge", "Ge", "Ge"], "positions_A": [[7.992, 11.256, 1.009], [0.0, 1.329, 3.033], [2.0, 2.732, 3.015], [1.997, 4.182, 1.029], [7.99, 11.223, 5.031], [0.002, 1.339, 7.024], [1.998, 2.755, 7.005], [1.996, 4.162, 5.004], [7.989, 5.61, 1.006], [0.002, 6.982, 3.033], [2.0, 8.391, 3.012], [2.003, 9.835, 1.023], [7.99, 5.579, 5.028], [7.991, 6.987, 7.023], [1.999, 8.405, 7.008], [1.999, 9.811, 5.006], [3.995, 11.277, 0.975], [3.995, 1.325, 3.025], [5.99, 2.73, 3.017], [5.994, 4.18, 1.029], [3.996, 11.224, 5.026], [3.992, 1.338, 7.021], [5.991, 2.748, 7.008], [5.995, 4.161, 5.006], [3.997, 5.606, 1.005], [3.993, 6.978, 3.032], [5.989, 8.391, 3.013], [5.988, 9.838, 1.024], [3.998, 5.576, 5.031], [3.995, 6.987, 7.027], [5.991, 8.402, 7.009], [5.992, 9.811, 5.01], [7.99, 11.225, 9.017], [-0.0, 1.336, 11.017], [1.998, 2.745, 10.998], [1.997, 4.162, 9.004], [7.988, 11.208, 13.013], [-0.005, 1.366, 14.988], [1.999, 2.785, 15.007], [1.995, 4.158, 12.987], [7.989, 5.576, 9.018], [0.001, 6.986, 11.019], [1.998, 8.398, 11.001], [1.996, 9.813, 9.007], [7.988, 5.568, 13.013], [7.991, 7.019, 14.993], [1.997, 8.455, 15.039], [1.998, 9.803, 12.994], [3.997, 11.221, 9.017], [3.995, 1.336, 11.017], [5.992, 2.743, 11.002], [5.994, 4.161, 9.008], [3.997, 11.208, 13.01], [4.001, 1.366, 14.988], [5.992, 2.804, 15.039], [5.996, 4.154, 12.993], [3.997, 5.57, 9.019], [3.993, 6.984, 11.017], [5.99, 8.398, 11.002], [5.995, 9.812, 9.006], [3.999, 5.565, 13.018], [3.994, 7.022, 14.993], [5.994, 8.451, 15.039], [5.992, 9.799, 12.996], [7.99, 0.024, 17.044], [7.992, 1.504, 19.0], [1.998, 2.922, 19.013], [1.998, 4.26, 16.973], [7.991, 0.08, 20.996], [7.991, 1.492, 22.997], [1.998, 2.905, 23.013], [1.997, 4.316, 21.016], [7.99, 0.08, 24.996], [7.99, 1.494, 26.993], [1.997, 2.908, 27.012], [1.998, 4.318, 25.011], [7.99, 0.098, 28.995], [7.989, 1.433, 31.039], [1.993, 2.846, 30.957], [1.998, 4.334, 29.007], [7.995, 5.675, 17.048], [7.989, 7.152, 19.001], [1.998, 8.564, 19.015], [1.999, 9.916, 16.982], [7.99, 5.73, 20.997], [7.99, 7.141, 22.997], [1.997, 8.554, 23.011], [1.997, 9.966, 21.014], [7.99, 5.731, 24.997], [7.99, 7.142, 26.994], [1.997, 8.556, 27.012], [1.997, 9.967, 25.01], [7.99, 5.747, 28.998], [7.99, 7.088, 31.039], [1.998, 8.496, 30.955], [1.995, 9.982, 29.008], [3.996, 0.025, 17.046], [3.993, 1.505, 19.001], [5.993, 2.915, 19.014], [5.993, 4.269, 16.983], [3.995, 0.08, 20.997], [3.995, 1.491, 22.998], [5.993, 2.904, 23.011], [5.993, 4.316, 21.014], [3.995, 0.08, 24.997], [3.995, 1.494, 26.994], [5.992, 2.907, 27.011], [5.992, 4.317, 25.01], [3.995, 0.091, 28.993], [3.996, 1.442, 31.026], [5.997, 2.847, 30.955], [5.991, 4.334, 29.006], [3.991, 5.674, 17.046], [3.996, 7.153, 19.0], [5.993, 8.566, 19.016], [5.992, 9.915, 16.983], [3.995, 5.729, 20.997], [3.995, 7.141, 22.997], [5.993, 8.555, 23.012], [5.993, 9.968, 21.015], [3.995, 5.731, 24.996], [3.995, 7.144, 26.993], [5.993, 8.556, 27.013], [5.993, 9.967, 25.011], [3.995, 5.749, 28.997], [3.995, 7.088, 31.039], [5.992, 8.497, 30.959], [5.995, 9.982, 29.009]]}, "run_times": ["r²SCAN+rVV10 relaxation of a strained layer in VASP, 2 runs (4 to 32 atoms): 65 to 560 s each on 16 vCPUs (Intel Xeon).", "r²SCAN and HSE06 levels of a strained layer in VASP, 2 runs (4 to 32 atoms): 246 to 733 s each on 16 vCPUs (AMD EPYC, Intel Xeon).", "r²SCAN levels of a strained layer, without and with spin–orbit coupling, in VASP, 2 runs (4 to 32 atoms): 62 to 337 s each on 16 vCPUs (AMD EPYC, Intel Xeon).", "r²SCAN relaxation of the superlattice in VASP (128 atoms): 1,735 s on 60 vCPUs (AMD EPYC)."]}